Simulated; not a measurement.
{"formula": "Ca2Ag3ZnGa4", "space_group": "P-4m2", "property": "plasma frequency and Fermi velocity", "method": {"name": "r²SCAN", "program": "The DFT code and BoltzTraP2 26.3.1", "known_error": "In our tests on 28 metals, its plasma frequencies missed the measured ones by 13% in the median and were mostly too high, most of all in the magnets Fe and FeSn, at 1.7 and 2.6 times the measured."}, "notes": ["BoltzTraP2 interpolated the bands from 1632 irreducible k-points. The sums over the Fermi surface are at 300 K, without spin–orbit coupling. The plasma frequency is Drude's, unscreened. All electrons are taken to have one mean free path λ, which isn't calculated. Correlations that make electrons heavier are left out."], "values": {"plasma_frequency_eV": 6.21, "rms_fermi_velocity_1e5_m_per_s": 8.48, "resistivity_times_mean_free_path_1e-16_ohm_m2": 11.1, "lowest_plasma_frequency_eV": 5.48, "highest_plasma_frequency_eV": 6.54, "resistivity_times_mean_free_path_along_best_axis_1e-16_ohm_m2": 9.72, "resistivity_times_mean_free_path_along_worst_axis_1e-16_ohm_m2": 15.7}, "structure": {"cell": {"a": 4.249, "c": 11.171}, "sites": [["Ca", "2g", 0, 0.5, 0.2452], ["Ag", "1a", 0, 0, 0], ["Ag", "2g", 0, 0.5, 0.6402], ["Zn", "1b", 0.5, 0.5, 0], ["Ga", "1c", 0.5, 0.5, 0.5], ["Ga", "1d", 0, 0, 0.5], ["Ga", "2g", 0, 0.5, 0.8677]], "relaxed_in": "r²SCAN", "starting_structure": "a calculated one from the Alexandria database"}, "ground_state": {"method": "r²SCAN", "program": "dft", "energy_above_hull_meV_per_atom": 73, "magnetic_order": "none"}, "notes_on_the_results": {"notes": ["The plasma frequency is 6.54 eV in the ab plane and 5.48 along c, with a root mean square of 6.21. On their own k-mesh, these sums have 0.41 states per eV and atom at the Fermi level.", "The resistivity times λ is 9.72 × 10⁻¹⁶ Ω m² in the ab plane and 15.7 along c, with a harmonic mean of 11.1."]}, "run_times": {"this_property": ["r²SCAN single point with band energies (10 atoms, 256 k-points, bands at 50 k-points): 24 s on 4 vCPUs (AMD EPYC).", "r²SCAN single point with band energies, 9 runs (10 atoms, 256 k-points): from 18 s (bands at 105 k-points) to 38 s (bands at 816 k-points) on 16 vCPUs (AMD EPYC), summing to 4.4 min.", "BoltzTraP2, band interpolation and Boltzmann transport, 5 runs (10 atoms, 7 bands): from 10 s (252 irreducible k-points) to 31 s (1,632 irreducible k-points) on 4 vCPUs (AMD EPYC), summing to 79 s.", "Together these used 78 vCPU-minutes."]}}